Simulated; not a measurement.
{"formula": "ScH2Cl", "space_group": "R-3m", "property": "relaxed structure and formation energy", "method": {"name": "r²SCAN+rVV10", "program": "dft", "known_error": "On layered crystals in our tests, it missed measured formation enthalpies by 0.08 eV per atom and volumes by 1.9% on average. Its competing phases and elements may have used any of our builds. Put on one zero, their energies agreed within 0.13 meV per atom in nine of ten, but about one magnetic run in fifty ended in another state."}, "notes": ["A learned potential took the relaxation's first steps, and DFT finished it. No distortion of lower symmetry was looked for, except any that an order of spins or orbitals brings, so the crystal may be unstable against one.", "The hull is built from a list of measured and predicted phases of these elements, in the same method. Most of those were relaxed by a learned potential and then loosely by DFT, which in a few left the potential's cell as it was.", "In our tests the cohesive energies of 22 transition metals missed by 0.4 eV per atom on average, and a compound carries its elements' errors in proportion.", "The formation energy leaves out zero-point energy, which matters with so much hydrogen.", "A label such as H1 counts that element's sites, in the structure's order.", "The formation energy is relative to hcp Sc (ferromagnetic in r²SCAN+rVV10, unlike the real metal; the moments lower that metal by about 40 meV per Sc atom), H₂ molecules and Cl₂ molecules.", "Our list of phases has no other structure of this formula, so none was compared."], "caution": "Some of these results are doubtful; see the notes after them.", "values": {"formation_energy_eV_per_atom": -1.285, "energy_above_hull_meV_per_atom": 0, "cohesive_energy_eV_per_atom": 3.83, "band_gap_eV": 0.29, "gap_is_direct": false, "least_direct_gap_eV": 0.44, "density_g_per_cm3": 2.87, "volume_Å3_per_atom": 11.92, "magnetic_order": "none", "dimensions_of_bonding": 2, "is_polar": false, "nearest_neighbours_Å": {"Sc–H": 1.98, "Sc–Cl": 2.6}, "neighbours": {"Sc": "7 H (3 at 1.98, 1 at 2.04 and 3 at 2.19 Å) and 3 Cl at 2.60 Å", "H1": "4 Sc (1 at 2.04 and 3 at 2.19 Å)", "H2": "3 Sc at 1.98 Å", "Cl": "3 Sc at 2.60 Å"}, "shortest_distances_of_other_pairs_Å": {"Sc–Sc": 3.41}, "lowest_mixture_of_other_formulas": [{"formula": "ScH3", "space_group": "P6_3cm", "share_of_atoms": 0.5, "formation_energy_eV_per_atom": -0.629, "structure_is_by_analogy": true}, {"formula": "ScHCl2", "space_group": "P6_3/mmc", "share_of_atoms": 0.5, "formation_energy_eV_per_atom": -1.904, "structure_is_from": "OQMD"}], "energy_above_that_mixture_meV_per_atom": -18}, "structure": {"cell": {"a": 3.41, "c": 28.402}, "sites": [["Sc", "6c", 0, 0, 0.1141], ["H", "6c", 0, 0, 0.1859], ["H", "6c", 0, 0, 0.4551], ["Cl", "6c", 0, 0, 0.2793]], "relaxed_in": "r²SCAN+rVV10", "before_relaxation": {"source": "a guess, made by putting other elements into another crystal's structure, and relaxing or resizing it with learned potentials", "space_group": "R-3m", "cell": {"a": 3.431, "c": 28.785}, "sites": [["Sc", "6c", 0, 0, 0.1149], ["H", "6c", 0, 0, 0.185], ["H", "6c", 0, 0, 0.4561], ["Cl", "6c", 0, 0, 0.2774]]}}, "notes_on_the_results": {"notes": ["With a gap as narrow as this crystal's, r²SCAN+rVV10 can put the wrong valley lowest, as it does in Ge.", "Through its 7 H and 3 Cl, Sc shares faces with 6 Sc, and edges with 3 Sc.", "The strongest bonds, judged by their lengths, form layers, and the shortest contact between those is Cl–Cl at 3.65 Å.", "The relaxed crystal is itself among the listed phases, one built by analogy with a form of YH₂Cl.", "No moments survive from a start with parallel spins.", "The band gap is indirect, from Γ to a point near k = (0.1, 0.1, 0). The least direct gap lies at Γ. Here k is in the reciprocal axes of the conventional cell.", "In r²SCAN+rVV10, a gap as narrow as this crystal's is often half the real one, or less."]}, "run_times": {"relaxation_and_ground_state": ["The learned potential PET-MAD, first guess at the structure, which DFT may not use (8 atoms): 11 s on 4 vCPUs (AMD EPYC).", "r²SCAN+rVV10 single point, 4 runs (8 atoms): from 6 s (512 k-points) to 9 s (100 k-points, spin-polarised) on 4 vCPUs (Intel Xeon), summing to 28 s.", "r²SCAN+rVV10 relaxation (8 atoms, 196 k-points, 8 steps): 10 s on 4 vCPUs (Intel Xeon).", "r²SCAN+rVV10 relaxation (8 atoms, 432 k-points, 5 steps): 9 s on 16 vCPUs (Intel Xeon).", "r²SCAN+rVV10 single point with band energies, 3 runs (8 atoms, 338 k-points): from 6 s (bands at 17 k-points) to 9 s (bands at 145 k-points) on 4 vCPUs (Intel Xeon), summing to 23 s.", "Together these used 7.2 vCPU-minutes."]}}